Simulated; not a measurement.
{"formula": "Er3NiGaS7", "space_group": "P6_3", "property": "infrared spectrum", "method": {"name": "r²SCAN, from the harmonic vibrations at Γ and the Born charges, with those charges from Berry phases, and with the electronic permittivity in HSE06", "program": "our DFT code", "known_error": "In our tests of r²SCAN on 200 measured infrared and Raman lines of 41 crystals, half of the frequencies were within 1.6% and nine in ten within 7%, soft ones worst, but no intensity was compared with a measurement; none of those tests used our PAW files with 4f in the core or was on a magnet."}, "notes": ["By symmetry, the optical modes are 12E2, seen in Raman spectra alone; 11A + 11E1, seen in both Raman and infrared spectra; and 12B, seen in neither.", "Only a few kinds of bond are examined in naming a mode's motion, so it may also stretch others.", "The lines are at their harmonic, transverse frequencies. Stability away from Γ wasn't calculated. Intensities are areas, averaged over directions and for a mole of the formula as it's written. A relative one has the largest as 100, and is null where symmetry forbids the line. Brackets give the direction of the field that is absorbed. Only the main shares of the kinetic energy are given.", "The remaining notes are on the crystal's structure and ground state.", "Er is calculated as trivalent, with its 4f electrons held in the core, so their moment and levels are left out. Its PAW file is pslibrary's, regenerated with an added f projector that was set by agreement with VASP.", "r²SCAN can choose the wrong magnetic order, or give one to a crystal that really has none."], "caution": "Some of these results are doubtful; see the notes after them.", "structure": {"cell": {"a": 9.484, "c": 6.123}, "sites": [["Er", "6c", 0.1559, 0.3766, 0], ["Ni", "2a", 0, 0, 0.3358], ["Ga", "2b", "1/3", "2/3", 0.4273], ["S", "2b", "1/3", "2/3", 0.7933], ["S", "6c", 0.087, 0.567, 0.2671], ["S", "6c", 0.1027, 0.2336, 0.5962]], "relaxed_in": "r²SCAN", "starting_structure": "a calculated one from the Materials Project"}, "values": {"infrared_active_lines": 22, "strongest_line_cm-1": 210, "its_intensity_km_per_mol": 1538, "total_intensity_km_per_mol": 4788, "highest_polar_longitudinal_frequency_cm-1": 409, "lines": [{"frequency_cm-1": 47, "symmetry": "A (∥ c)", "relative_intensity": 0, "raman_active": true, "kinetic_energy": "Er 90%"}, {"frequency_cm-1": 68, "symmetry": "E2", "relative_intensity": null, "raman_active": true, "kinetic_energy": "Er 89%"}, {"frequency_cm-1": 68, "symmetry": "B", "relative_intensity": null, "raman_active": false, "kinetic_energy": "Er 95%"}, {"frequency_cm-1": 78, "symmetry": "E1 (⊥ c)", "relative_intensity": 0, "raman_active": true, "kinetic_energy": "Er 93%"}, {"frequency_cm-1": 86, "symmetry": "E2", "relative_intensity": null, "raman_active": true, "kinetic_energy": "Er 84%"}, {"frequency_cm-1": 87, "symmetry": "B", "relative_intensity": null, "raman_active": false, "kinetic_energy": "Er 72%, Ga 15%"}, {"frequency_cm-1": 92, "symmetry": "E1 (⊥ c)", "relative_intensity": 4, "raman_active": true, "kinetic_energy": "Er 79%"}, {"frequency_cm-1": 92, "symmetry": "E2", "relative_intensity": null, "raman_active": true, "kinetic_energy": "Er 85%"}, {"frequency_cm-1": 99, "symmetry": "A (∥ c)", "relative_intensity": 0, "raman_active": true, "kinetic_energy": "Ni 62%, S 24%"}, {"frequency_cm-1": 114, "symmetry": "E1 (⊥ c)", "relative_intensity": 0, "raman_active": true, "kinetic_energy": "Ga 44%, S 30%, Ni 22%"}, {"frequency_cm-1": 118, "symmetry": "E2", "relative_intensity": null, "raman_active": true, "kinetic_energy": "Ga 56%, S 28%, Er 16%"}, {"frequency_cm-1": 122, "symmetry": "B", "relative_intensity": null, "raman_active": false, "kinetic_energy": "Er 95%"}, {"frequency_cm-1": 127, "symmetry": "E1 (⊥ c)", "relative_intensity": 21, "raman_active": true, "kinetic_energy": "Er 44%, Ni 24%, S 24%"}, {"frequency_cm-1": 143, "symmetry": "A (∥ c)", "relative_intensity": 3, "raman_active": true, "kinetic_energy": "Er 47%, Ga 25%, S 21%"}, {"frequency_cm-1": 143, "symmetry": "E2", "relative_intensity": null, "raman_active": true, "kinetic_energy": "Ni 79%, S 19%"}, {"frequency_cm-1": 153, "symmetry": "A (∥ c)", "relative_intensity": 11, "raman_active": true, "kinetic_energy": "Er 70%, S 18%"}, {"frequency_cm-1": 156, "symmetry": "B", "relative_intensity": null, "raman_active": false, "kinetic_energy": "Ni 59%, S 22%, Ga 16%"}, {"frequency_cm-1": 173, "symmetry": "B", "relative_intensity": null, "raman_active": false, "kinetic_energy": "S 71%"}, {"frequency_cm-1": 180, "symmetry": "A (∥ c)", "relative_intensity": 4, "raman_active": true, "kinetic_energy": "S 88%"}, {"frequency_cm-1": 186, "symmetry": "B", "relative_intensity": null, "raman_active": false, "kinetic_energy": "S 47%, Ga 22%, Er 21%"}, {"frequency_cm-1": 199, "symmetry": "E2", "relative_intensity": null, "raman_active": true, "kinetic_energy": "S 85%"}, {"frequency_cm-1": 205, "symmetry": "A (∥ c)", "relative_intensity": 46, "raman_active": true, "kinetic_energy": "S 70%, Ni 17%"}, {"frequency_cm-1": 207, "symmetry": "E1 (⊥ c)", "relative_intensity": 3, "raman_active": true, "kinetic_energy": "S 88%"}, {"frequency_cm-1": 209, "symmetry": "E2", "relative_intensity": null, "raman_active": true, "kinetic_energy": "S 84%"}, {"frequency_cm-1": 210, "symmetry": "E1 (⊥ c)", "relative_intensity": 100, "raman_active": true, "kinetic_energy": "S 77%"}, {"frequency_cm-1": 234, "symmetry": "E2", "relative_intensity": null, "raman_active": true, "kinetic_energy": "S 95%"}, {"frequency_cm-1": 236, "symmetry": "E1 (⊥ c)", "relative_intensity": 21, "raman_active": true, "kinetic_energy": "S 85%"}, {"frequency_cm-1": 236, "symmetry": "A (∥ c)", "relative_intensity": 14, "raman_active": true, "kinetic_energy": "S 87%"}, {"frequency_cm-1": 239, "symmetry": "A (∥ c)", "relative_intensity": 8, "raman_active": true, "kinetic_energy": "S 80%, Ga 17%"}, {"frequency_cm-1": 249, "symmetry": "B", "relative_intensity": null, "raman_active": false, "kinetic_energy": "S 93%"}, {"frequency_cm-1": 250, "symmetry": "E2", "relative_intensity": null, "raman_active": true, "kinetic_energy": "S 92%"}, {"frequency_cm-1": 251, "symmetry": "E1 (⊥ c)", "relative_intensity": 3, "raman_active": true, "kinetic_energy": "S 94%"}, {"frequency_cm-1": 257, "symmetry": "B", "relative_intensity": null, "raman_active": false, "kinetic_energy": "S 87%"}, {"frequency_cm-1": 264, "symmetry": "E2", "relative_intensity": null, "raman_active": true, "kinetic_energy": "S 96%"}, {"frequency_cm-1": 268, "symmetry": "B", "relative_intensity": null, "raman_active": false, "kinetic_energy": "S 90%"}, {"frequency_cm-1": 268, "symmetry": "E1 (⊥ c)", "relative_intensity": 31, "raman_active": true, "kinetic_energy": "S 90%"}, {"frequency_cm-1": 293, "symmetry": "E2", "relative_intensity": null, "raman_active": true, "kinetic_energy": "S 98%"}, {"frequency_cm-1": 295, "symmetry": "A (∥ c)", "relative_intensity": 8, "raman_active": true, "kinetic_energy": "S 98%"}, {"frequency_cm-1": 297, "symmetry": "E1 (⊥ c)", "relative_intensity": 0, "raman_active": true, "kinetic_energy": "S 95%"}, {"frequency_cm-1": 305, "symmetry": "B", "relative_intensity": null, "raman_active": false, "kinetic_energy": "S 97%"}, {"frequency_cm-1": 360, "symmetry": "A (∥ c)", "relative_intensity": 2, "raman_active": true, "kinetic_energy": "S 99%", "motion": "stretches Ga–S"}, {"frequency_cm-1": 363, "symmetry": "E1 (⊥ c)", "relative_intensity": 17, "raman_active": true, "kinetic_energy": "S 79%, Ga 21%", "motion": "stretches Ga–S"}, {"frequency_cm-1": 364, "symmetry": "B", "relative_intensity": null, "raman_active": false, "kinetic_energy": "S 99%", "motion": "stretches Ga–S"}, {"frequency_cm-1": 371, "symmetry": "E2", "relative_intensity": null, "raman_active": true, "kinetic_energy": "S 75%, Ga 24%", "motion": "stretches Ga–S"}, {"frequency_cm-1": 396, "symmetry": "B", "relative_intensity": null, "raman_active": false, "kinetic_energy": "S 77%, Ga 23%", "motion": "stretches Ga–S"}, {"frequency_cm-1": 397, "symmetry": "A (∥ c)", "relative_intensity": 13, "raman_active": true, "kinetic_energy": "S 78%, Ga 22%", "motion": "stretches Ga–S"}]}, "ground_state": {"method": "r²SCAN", "program": "our DFT code", "energy_above_hull_meV_per_atom": 14, "magnetic_order_without_4f_moments": "antiferromagnetic"}, "notes_on_the_results": {"notes": ["The field's k-mesh was a little too coarse. So HSE06's response is corrected by half of the change that PBEsol+U shows from that mesh to a converged one, since HSE06's electronic permittivity changed by about that share in our tests. Uncorrected, the mean electronic permittivity is 6.46. In our tests HSE06's electronic permittivity was 5% below the measured one in MnO, and 7 to 25% below PBEsol+U's in four oxides.", "The Born charges, as means over directions and each element's atoms, are 4.03 for Er, 1.39 for Ni, 2.64 for Ga and −2.30 for S. A line's dipole needn't follow from the mean Born charges, since their principal values run from 3.30 to 5.02 for Er, from 0.92 to 2.33 for Ni and from −2.82 to −1.67 for S.", "The remaining notes are on the crystal's structure and ground state.", "Without a U, the gap in r²SCAN of a compound with moments on an open d shell can be several times too narrow."]}, "run_times": {"this_property": ["Our DFT code, r²SCAN finite-difference Γ-point phonons with their ground state (24 atoms, 45 k-points, spin-polarised): 26 min on 16 vCPUs (AMD EPYC).", "Our DFT code, r²SCAN single point with Berry-phase polarisation, 25 runs (24 atoms, 45 k-points, spin-polarised): 17 to 48 s each on 16 vCPUs, summing to 14 min.", "Our DFT code, HSE06 single point (24 atoms, 12 k-points, spin-polarised): 4.4 min on 16 vCPUs (AMD EPYC).", "Our DFT code, HSE06 DFPT permittivity and Born charges with their ground state (24 atoms, 12 k-points, spin-polarised): 27 min on 32 vCPUs (AMD EPYC).", "Our DFT code, PBEsol+U single point (24 atoms, 36 k-points, spin-polarised): 84 s on 4 vCPUs (AMD EPYC).", "Our DFT code, PBEsol+U single point (24 atoms, 96 k-points, spin-polarised): 58 s on 16 vCPUs (AMD EPYC).", "Our DFT code, PBEsol+U single point with band energies, 3 runs (24 atoms, 96 k-points, spin-polarised): from 47 s (bands at 9 k-points) to 94 s (bands at 59 k-points) on 16 vCPUs (AMD EPYC), summing to 3.4 min.", "Our DFT code, PBEsol+U DFPT permittivity and Born charges with their ground state (24 atoms, 12 k-points, spin-polarised): 1.8 min on 16 vCPUs (AMD EPYC).", "Our DFT code, PBEsol+U DFPT permittivity and Born charges with their ground state (24 atoms, 45 k-points, 288-point k-mesh for the field's response in a reduced basis, spin-polarised): 9.0 min on 32 vCPUs (Intel Xeon).", "Together these used 33 vCPU-hours."]}}